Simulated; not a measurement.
{"title": "On SnF₄(001), one Sn atom takes 3 hfac in exchange for the surface's halide", "sort": "ligand exchange", "process": "A model of a step in thermal atomic layer etching. Materials and reagents are varied systematically, so this pair needn't be a known or workable etch.", "surface": "SnF₄(001). The reacting atom is one of the top Sn atoms, chosen for its low coordination. It starts with 6 F as neighbours, of which 2 F are terminal.", "notation": "Each energy is that of its equation's right side less the left, so it's negative where energy is released. What isn't in square brackets is a gas. hfac is hexafluoroacetylacetonate.", "series": [{"series": "On fluorides and fluorinated surfaces, a metal atom takes 3 hfac in exchange for the surface's halide", "what_changes": "the surface", "here": "SnF₄(001)"}, {"series": "On SnF₄(001), one Sn atom takes 3 of an anionic ligand in exchange for the surface's halide", "what_changes": "the ligand", "here": "hfac"}, {"series": "On SnF₄(001), one Sn atom takes one hfac after another", "what_changes": "their number", "here": 3}], "method": {"slab": "The slab was cut from the crystal, at r²SCAN+rVV10's lattice, as a stoichiometric and nonpolar one whose ending the learned potential PET-MAD chose. Both its sides were relaxed in r²SCAN+rVV10 before its lowest atoms were held. For this record DFT relaxed all but the 40 held atoms of the slab's 150 (Sn₃₀F₁₂₀), in a periodic cell of 12.84 by 12.84 Å at 90° (1.65 nm²) that is 30 Å high.", "dft": "Plane-wave PAW DFT in our DFT code, with a cutoff of 570 eV (around which the plane waves fade out), the Γ point alone, Gaussian smearing of 0.02 eV and a dipole correction. Each gas is one molecule in a box, at the same cutoff. Structures were converged on r²SCAN+rVV10's own forces, to 0.03 eV/Å unless a doubt says otherwise, by our optimiser, in which a learned potential only chooses the next point. Each energy is then a single point with a search for lower electronic states, magnetic ones included. The values in HSE06-D3(BJ), rev-vdW-DF2, RPBE and ωB97M-V are such single points on r²SCAN+rVV10's structures, and not those methods' own minima or saddles. RPBE has no dispersion term, so can put a state that dispersion binds, as it does a large adsorbed molecule, far too high.", "search": "Each changed surface was searched with the potential PET-MAD-S 1.6, learned from r²SCAN without spin, with D3(BJ) added, in 432 to 624 relaxations from random starts, short hot dynamics, ligands placed anew and hops of anions. Only forms in which every ligand is whole and bonded to the reacting atom, and no other metal atom has moved by over 1.6 Å, were counted. Those counts include a deeper search, from new starts and with more moves of anions, for the surface with 2 hfac on its Sn atom and 2 F fewer, the surface with 3 hfac on its Sn atom and 3 F fewer and the surface without its Sn atom and 4 F. For the surface with 3 hfac on its Sn atom and 3 F fewer, DFT also relaxed a form that was found from another start. The vacancy was also searched without the limit on moves, which gained 0.1 eV at most. Molecules' shapes and spins were searched with the learned potential OrbMol-v2. DFT relaxed the lowest one or few of each, and its own lowest is given. A lower form may exist.", "crystal": "The bulk crystal is SnF₄ in the space group I4/mmm, relaxed in r²SCAN+rVV10, with a 6×6×7 mesh of k-points."}, "known_errors": ["This sort missed our check against the temperatures at which chlorosilanes and TiCl₄ begin to etch fluoride powders, which tests only an order. Over 17 cases, the energy of an atom's whole removal from one flat face in r²SCAN+rVV10 put 28 of 38 like pairs (74%) in the measured order, where the mark was 75% and chance gives 50%. Those cases rest on seven slabs, and no other ligand or sort of surface was tested.", "A search with twice the effort and another seed led DFT to a form of one of the changed surfaces over 0.1 eV lower in 11 of 46 repeated cases (by up to 1.33 eV). Those repeats were made without any deeper search. On halides, slabs with 1.5 to 2.1 times the atoms changed 12 cases' energies by 0.076 eV on average (2.1% of their mean size), and by at most 0.22. VASP, on the same structures and where it found the same total moments, changed 26 cases' energies by 0.035 eV on average (1.3% of their mean size), and by at most 0.18. A finer k-mesh changed 24 cases' energies by 0.007 eV on average (0.2% of their mean size), and by at most 0.08.", "With two or more ligands on the atom, one search alone can miss a far lower form. ", "Molecules and crystals passed our check of the changes between like cases, against measured or tabulated enthalpies, which include the vibrations that these energies lack. r²SCAN+rVV10's mean errors, with their shares of the enthalpies' mean size, were 0.17 eV (5%) for 19 sublimations of halides, 0.10 eV (9%) for 13 gaseous dimers and adducts, 0.31 eV (33%) for 9 gas reactions that each exchange two to four F for Cl (half of it from InF₃ alone) and 0.33 eV (35%) for 4 reactions that form gaseous acetylacetonates. In the first two groups its values mostly lie above the enthalpies. On r²SCAN+rVV10's structures the four shares were 4, 8, 50 and 52% in HSE06-D3(BJ); 11, 10, 39 and 46% in rev-vdW-DF2; 43, 42, 41 and 53% in RPBE; 4, 5, 35 and 24% in ωB97M-V.", "Energies are electronic ones, extrapolated to no smearing, with no zero-point, thermal or entropy terms and no spin–orbit coupling. They hold for this slab and coverage, and the slab's size wasn't varied for this case.", "These are differences between minima. No barrier was calculated, nor any decomposition of the ligands, and each gas is the one written molecule, though some would condense or form larger ones."], "doubts": ["Some of these results are doubtful; see the notes after them."], "values": [{"quantity": "energy to take up the last ligand from its acid", "definition": "[the surface with 2 hfac on its Sn atom and 2 F fewer] + Hhfac → [the surface with 3 hfac on its Sn atom and 3 F fewer] + HF", "eV": {"r²SCAN+rVV10": 0.76, "HSE06-D3(BJ)": 0.87, "rev-vdW-DF2": 1.09, "ωB97M-V": 0.67}}, {"quantity": "energy for the atom to leave with its ligands", "definition": "[the surface with 3 hfac on its Sn atom and 3 F fewer] → [the surface without its Sn atom and 4 F] + SnF(hfac)₃", "eV": {"r²SCAN+rVV10": 2.98, "HSE06-D3(BJ)": 2.13, "rev-vdW-DF2": 1.81, "ωB97M-V": 2.81}}, {"quantity": "energy for the atom to leave as its plain halide", "definition": "[the starting surface] → [the surface without its Sn atom and 4 F] + SnF₄", "eV": {"r²SCAN+rVV10": 4.56, "HSE06-D3(BJ)": 4.04, "rev-vdW-DF2": 3.28, "RPBE": 1.47, "ωB97M-V": 4.3}, "agreement": "The 4 methods with dispersion agree on the sign, and span 1.28 eV, or 28% of r²SCAN+rVV10's value. RPBE, without dispersion, has the same sign as r²SCAN+rVV10."}, {"quantity": "energy of the whole removal from this site", "definition": "[the starting surface] + 3 Hhfac → [the surface without its Sn atom and 4 F] + SnF(hfac)₃ + 3 HF", "eV": {"r²SCAN+rVV10": 4.02, "HSE06-D3(BJ)": 3.72, "rev-vdW-DF2": 3.08, "RPBE": 2.22, "ωB97M-V": 3.76}, "agreement": "The 4 methods with dispersion agree on the sign, and span 0.94 eV, or 23% of r²SCAN+rVV10's value. RPBE, without dispersion, has the same sign as r²SCAN+rVV10."}, {"quantity": "energy of the whole removal from the bulk crystal", "definition": "[one Sn atom's share of the bulk crystal] + 3 Hhfac → SnF(hfac)₃ + 3 HF", "eV": {"r²SCAN+rVV10": 1.59, "HSE06-D3(BJ)": 1.42, "rev-vdW-DF2": 1.27, "RPBE": 1.04, "ωB97M-V": 1.42}, "agreement": "The 4 methods with dispersion agree on the sign, and span 0.32 eV, or 20% of r²SCAN+rVV10's value. RPBE, without dispersion, has the same sign as r²SCAN+rVV10."}], "notes": ["In the search for the surface with 3 hfac on its Sn atom and 3 F fewer, the learned potential met a form 0.53 eV below the given one, in which a ligand was no longer bonded to the reacting atom, and which DFT didn't calculate. That form was passed over, so the state may be metastable.", "With 3 hfac, the Sn atom has moved 2.7 Å from its site, and is already partly removed."], "states": {"about": "All of these are r²SCAN+rVV10's, unless a key names another method. An atom's number is its place in the cell, and a bonded neighbour is any atom within about 1.3 times the sum of the covalent radii. A slab's gap and edges are those of the whole thin slab at its k-points, surface states and underside included, so they aren't the material's own. Where a molecule has no bound empty level, its LUMO is a state of its box. The dipole is the whole cell's, and is positive where its positive end is on top. Numbers differ from state to state. Positions are those of the reacting atom, its ligands and their bonded neighbours, or of the atoms around a vacancy, with the vacuum along +z.", "each": [{"state": "the starting surface", "formula": "Sn₃₀F₁₂₀", "bonded_neighbours_Å": {"Sn13": "F79 1.87, F80 1.89, F78 2.03, F83 2.03, F117 2.03, F92 2.03"}, "bonds_that_tie_it_to_the_surface_Å": {"Sn13": [2.03, 2.03, 2.03, 2.03]}, "bader_charges_e": {"Sn13": 2.87}, "gap_eV": {"r²SCAN+rVV10": 4.47, "HSE06-D3(BJ)": 5.94}, "band_edges_from_the_vacuum_eV": {"r²SCAN+rVV10": {"highest_filled": -11.32, "lowest_empty": -6.85}, "HSE06-D3(BJ)": {"highest_filled": -12.55, "lowest_empty": -6.61}}, "dipole_e_Å": 0.0, "positions_Å": "Sn13 6.42 0.00 15.54; F78 7.06 1.93 15.56; F79 6.42 0.00 17.41; F80 6.42 0.00 13.65; F83 8.35 -0.64 15.56; F92 5.78 -1.93 15.56; F117 4.49 0.64 15.56"}, {"state": "the surface with 2 hfac on its Sn atom and 2 F fewer", "formula": "Sn₃₀C₁₀H₂O₄F₁₃₀", "other_starts_relaxed_by_dft_lie_higher_by_eV": [0.08, 0.67], "bonded_neighbours_Å": {"Sn13": "O163 2.13, O175 2.15, O161 2.15, O149 2.16, F115 2.16, F79 2.16, F90 2.17, F78 2.20"}, "bonds_that_tie_it_to_the_surface_Å": {"Sn13": [2.16, 2.16, 2.17, 2.2]}, "ligands'_bonds_to_metal_atoms_Å": ["hfac: O149–Sn13 2.16, O161–Sn13 2.15", "hfac: O163–Sn13 2.13, O175–Sn13 2.15"], "rise_from_its_starting_place_Å": 1.24, "bader_charges_e": {"Sn13": 2.75, "O149": -1.19, "O161": -1.19, "O163": -1.18, "O175": -1.18, "sum over the ligands": -1.21}, "gap_eV": {"r²SCAN+rVV10": 1.73, "HSE06-D3(BJ)": 2.49}, "dipole_e_Å": 0.87}, {"state": "the surface with 3 hfac on its Sn atom and 3 F fewer", "formula": "Sn₃₀C₁₅H₃O₆F₁₃₅", "other_starts_relaxed_by_dft_lie_higher_by_eV": [0.37, 0.37, 0.48, 0.59], "bonded_neighbours_Å": {"Sn13": "O176 2.02, O174 2.03, O160 2.09, O162 2.14, O148 2.18, F81 2.11, F77 2.17"}, "bonds_that_tie_it_to_the_surface_Å": {"Sn13": [2.11, 2.17]}, "ligands'_bonds_to_metal_atoms_Å": ["hfac: O148–Sn13 2.18, O160–Sn13 2.09", "hfac: O162–Sn13 2.14, O174–Sn13 2.03", "hfac: O176–Sn13 2.02, O188–Sn10 2.05"], "rise_from_its_starting_place_Å": 2.32, "bader_charges_e": {"Sn13": 2.73, "O148": -1.22, "O160": -1.19, "O162": -1.19, "O174": -1.17, "O176": -1.24, "O188": -1.21, "sum over the ligands": -1.82}, "gap_eV": {"r²SCAN+rVV10": 2.67, "HSE06-D3(BJ)": 3.46}, "band_edges_from_the_vacuum_eV": {"r²SCAN+rVV10": {"highest_filled": -7.87, "lowest_empty": -5.2}, "HSE06-D3(BJ)": {"highest_filled": -8.4, "lowest_empty": -4.94}}, "dipole_e_Å": 1.57, "positions_Å": "Sn10 7.81 3.86 15.62; Sn13 7.56 0.72 17.86; F77 7.36 1.97 16.09; F81 8.48 -0.27 16.23; O148 7.61 1.08 20.01; C149 7.60 0.26 20.97; C150 7.32 0.91 22.34; F151 7.79 2.15 22.39; F152 7.87 0.20 23.33; F153 5.99 0.94 22.53; C154 7.78 -1.11 20.89; C155 8.10 -1.69 19.68; C156 8.31 -3.21 19.58; F157 7.57 -3.67 18.58; F158 7.93 -3.83 20.71; F159 9.59 -3.48 19.35; O160 8.28 -1.12 18.56; H161 7.70 -1.72 21.78; O162 6.30 2.39 18.31; C163 5.26 2.28 19.03; C164 4.84 3.54 19.80; F165 3.53 3.72 19.77; F166 5.45 4.62 19.34; F167 5.21 3.37 21.09; C168 4.52 1.13 19.26; C169 4.84 -0.07 18.68; C170 3.96 -1.30 18.92; F171 4.67 -2.23 19.58; F172 3.59 -1.80 17.74; F173 2.88 -1.01 19.64; O174 5.84 -0.36 17.93; H175 3.63 1.19 19.87; O176 9.29 1.76 17.94; C177 9.86 2.46 18.86; C178 10.91 1.74 19.72; F179 11.90 2.56 20.08; F180 11.41 0.68 19.10; F181 10.31 1.30 20.86; C182 9.57 3.77 19.19; C183 8.57 4.57 18.64; C184 8.17 5.77 19.55; F185 9.25 6.50 19.84; F186 7.71 5.27 20.71; F187 7.24 6.52 19.01; O188 7.91 4.47 17.58; H189 10.10 4.18 20.03"}, {"state": "Hhfac", "formula": "C₅H₂O₂F₆", "bonded_neighbours_Å": {"H1": "O14 1.01"}, "bader_charges_e": {"H1": 0.65, "O14": -1.16}}, {"state": "HF", "formula": "HF", "bonded_neighbours_Å": {"H1": "F2 0.92"}, "bader_charges_e": {"H1": 0.72, "F2": -0.72}}, {"state": "the surface without its Sn atom and 4 F", "formula": "Sn₂₉F₁₁₆", "other_starts_relaxed_by_dft_lie_higher_by_eV": [0.0, 0.07, 0.16], "bonded_neighbours_Å": {"F82": "Sn4 1.90", "F78": "Sn21 1.90", "F77": "Sn10 1.86", "F79": "Sn20 1.90", "Sn21": "F113 1.88, F78 1.90, F114 1.92, F123 2.08, F112 2.10, F143 2.13", "Sn15": "F92 1.86, F93 1.88, F102 2.00, F124 2.01, F91 2.04", "Sn10": "F77 1.86, F70 1.88, F67 2.00, F68 2.01, F69 2.04", "Sn20": "F105 1.89, F79 1.90, F111 2.02, F75 2.03, F99 2.04, F110 2.04"}, "gap_eV": {"r²SCAN+rVV10": 3.42, "HSE06-D3(BJ)": 4.88}, "dipole_e_Å": 0.05, "positions_Å": "Sn10 7.72 16.62 15.20; Sn15 5.11 9.08 15.18; Sn20 5.14 15.41 11.73; Sn21 2.71 14.12 15.61; F77 7.22 15.30 16.40; F78 4.50 13.52 15.63; F79 5.30 15.49 13.62; F82 8.34 12.18 15.63"}, {"state": "SnF(hfac)₃", "formula": "SnC₁₅H₃O₆F₁₉", "other_starts_relaxed_by_dft_lie_higher_by_eV": [0.03], "bonded_neighbours_Å": {"Sn1": "F2 1.91, O29 2.05, O3 2.14, O31 2.15, O17 2.17, O15 2.17, O43 2.18"}, "bader_charges_e": {"Sn1": 2.71, "F2": -0.71, "O3": -1.19, "O15": -1.2, "O17": -1.17, "O29": -1.2, "O31": -1.19, "O43": -1.21}, "homo_lumo_gap_eV": {"r²SCAN+rVV10": 3.24, "HSE06-D3(BJ)": 4.07}, "positions_Å": "Sn1 11.54 11.14 9.57; F2 10.66 11.64 7.96; O3 10.29 12.34 10.84; C4 9.03 12.39 10.85; C5 8.49 13.71 11.42; F6 8.96 14.74 10.71; F7 7.15 13.76 11.39; F8 8.89 13.85 12.69; C9 8.15 11.39 10.45; C10 8.66 10.14 10.13; C11 7.71 8.96 9.90; F12 6.42 9.32 10.00; F13 7.95 8.00 10.81; F14 7.91 8.44 8.69; O15 9.88 9.82 10.04; H16 7.08 11.55 10.50; O17 11.94 9.12 8.90; C18 12.67 8.29 9.49; C19 12.89 7.00 8.69; F20 11.72 6.50 8.27; F21 13.51 6.06 9.41; F22 13.64 7.27 7.61; C23 13.28 8.43 10.74; C24 13.16 9.55 11.53; C25 13.85 9.60 12.90; F26 14.53 8.48 13.16; F27 12.95 9.79 13.86; F28 14.72 10.62 12.92; O29 12.51 10.63 11.30; H30 13.88 7.61 11.12; O31 12.34 13.14 9.75; C32 12.98 13.78 8.88; C33 12.88 15.30 9.07; F34 11.61 15.69 9.05; F35 13.54 15.98 8.12; F36 13.40 15.65 10.26; C37 13.77 13.27 7.86; C38 14.00 11.90 7.82; C39 15.03 11.31 6.84; F40 15.57 12.25 6.05; F41 16.02 10.73 7.53; F42 14.45 10.39 6.07; O43 13.47 11.03 8.56; H44 14.28 13.93 7.17"}, {"state": "SnF₄", "formula": "SnF₄", "bonded_neighbours_Å": {"Sn1": "F5 1.88, F4 1.88, F2 1.88, F3 1.88"}, "bader_charges_e": {"Sn1": 2.72, "F5": -0.68}}]}, "notes_on_the_results": {"doubts": ["In the surface with 3 hfac on its Sn atom and 3 F fewer the ligands come within 2.7 Å of their periodic images, so its energy is that of a crowded layer."]}, "run_times": ["r²SCAN+rVV10 relaxation in our DFT code, with the learned potential PET-MAD choosing the steps, 18 runs (145 to 189 atoms): 55 to 702 s each on 16 vCPUs (AMD EPYC, AMD EPYC 9755, Intel Xeon).", "r²SCAN+rVV10 single point in our DFT code, with a search for lower electronic states, 18 runs (145 to 189 atoms): 74 to 259 s each on 16 vCPUs (AMD EPYC, AMD EPYC 9755, Intel Xeon).", "search for low forms with the learned potential PET-MAD and D3(BJ), 9 runs (145 to 189 atoms): 1,946 to 8,498 s each on 16 vCPUs (AMD EPYC, Intel Xeon).", "search for low forms with the learned potential PET-MAD and D3(BJ) (150 atoms): 3,029 s on 32 vCPUs (AMD EPYC).", "rev-vdW-DF2 single point in our DFT code, with a search for lower electronic states, 5 runs (145 to 189 atoms): 54 to 343 s each on 16 vCPUs (AMD EPYC, Intel Xeon).", "RPBE single point in our DFT code, with a search for lower electronic states, 5 runs (145 to 189 atoms): 41 to 120 s each on 16 vCPUs (AMD EPYC, Intel Xeon).", "HSE06-D3(BJ) single point in our DFT code, with a search for lower electronic states, 2 runs (145 to 150 atoms): 19 to 20 s each on one H200.", "ωB97M-V single point in our DFT code, with a search for lower electronic states, 2 runs (145 to 150 atoms): 34 to 40 s each on one H200.", "HSE06-D3(BJ) single point in our DFT code, with a search for lower electronic states, 2 runs (145 to 176 atoms): 587 to 771 s each on 16 vCPUs (AMD EPYC, Intel Xeon 6975P-C).", "a run of our DFT code that needed more memory, 2 runs (44 to 176 atoms): 361 to 904 s each on 16 vCPUs (AMD EPYC, Intel Xeon).", "ωB97M-V single point in our DFT code, with a search for lower electronic states, 2 runs (176 to 189 atoms): 50 to 54 s each on one H100.", "HSE06-D3(BJ) single point in our DFT code, with a search for lower electronic states (189 atoms): 23 s on one H100.", "search for a molecule's low forms with the learned potential OrbMol-v2, 4 runs (2 to 44 atoms): 13 to 198 s each on 8 vCPUs (AMD EPYC, Intel Xeon).", "r²SCAN+rVV10 relaxation of a molecule in our DFT code, with the learned potential OrbMol-v2 choosing the steps, 5 runs (2 to 44 atoms): 12 to 398 s each on 16 vCPUs (AMD EPYC, Intel Xeon).", "r²SCAN+rVV10 single point of a molecule in our DFT code, with a search for lower electronic states, 3 runs (15 to 44 atoms): 29 to 134 s each on 16 vCPUs (AMD EPYC, Intel Xeon).", "rev-vdW-DF2 single point of a molecule in our DFT code, with a search for lower electronic states, 2 runs (15 to 44 atoms): 20 to 70 s each on 16 vCPUs (AMD EPYC).", "RPBE single point of a molecule in our DFT code, with a search for lower electronic states, 2 runs (15 to 44 atoms): 13 to 41 s each on 16 vCPUs (AMD EPYC).", "HSE06-D3(BJ) single point of a molecule in our DFT code, with a search for lower electronic states, 2 runs (5 to 15 atoms): 10 to 19 s each on one H200.", "ωB97M-V single point of a molecule in our DFT code, with a search for lower electronic states, 2 runs (5 to 15 atoms): 13 to 22 s each on one H200.", "r²SCAN+rVV10 single point of a molecule in our DFT code, with a search for lower electronic states, 2 runs (2 to 5 atoms): 32 to 35 s each on 8 vCPUs (AMD EPYC).", "rev-vdW-DF2 single point of a molecule in our DFT code, with a search for lower electronic states, 2 runs (2 to 5 atoms): 18 to 20 s each on 8 vCPUs (AMD EPYC).", "RPBE single point of a molecule in our DFT code, with a search for lower electronic states, 2 runs (2 to 5 atoms): 9 to 10 s each on 8 vCPUs (AMD EPYC).", "HSE06-D3(BJ) single point of a molecule in our DFT code, with a search for lower electronic states (2 atoms): 19 s on 8 vCPUs (AMD EPYC).", "ωB97M-V single point of a molecule in our DFT code, with a search for lower electronic states (2 atoms): 66 s on 8 vCPUs (AMD EPYC).", "HSE06-D3(BJ) single point of a molecule in our DFT code, with a search for lower electronic states (44 atoms): 190 s on 16 vCPUs (AMD EPYC).", "ωB97M-V single point of a molecule in our DFT code, with a search for lower electronic states (44 atoms): 888 s on 32 vCPUs (AMD EPYC 9755).", "ωB97M-V single point in our DFT code, with a search for lower electronic states (145 atoms): 1,337 s on 16 vCPUs (AMD EPYC).", "r²SCAN+rVV10 single point of the bulk crystal in our DFT code, with a search for lower electronic states (5 atoms): 7 s on 16 vCPUs (AMD EPYC).", "rev-vdW-DF2 single point of the bulk crystal in our DFT code, with a search for lower electronic states (5 atoms): 5 s on 16 vCPUs (AMD EPYC).", "RPBE single point of the bulk crystal in our DFT code, with a search for lower electronic states (5 atoms): 6 s on 16 vCPUs (AMD EPYC).", "HSE06-D3(BJ) single point of the bulk crystal in our DFT code, with a search for lower electronic states (5 atoms): 16 s on one H200.", "ωB97M-V single point of the bulk crystal in our DFT code, with a search for lower electronic states (5 atoms): 18 s on one H100."]}